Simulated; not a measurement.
{"formula": "CuGaF6", "space_group": "R-3", "property": "band gap and magnetic moments under pressure", "method": {"name": "r²SCAN, from cells of slightly less and more volume with the shape and atoms relaxed, at 0 K", "program": "dft", "known_error": "In our tests of r²SCAN on nine mostly stiff crystals without moments, the gap's dE/d ln V was on average 1.0 eV from the measured one and its dE/dP 7 meV per GPa, though a soft crystal's error per GPa can be many times that, and those tests say nothing of a magnet's slopes."}, "notes": ["The remaining notes are on the crystal's structure and ground state.", "r²SCAN can choose the wrong magnetic order, or give one to a crystal that really has none."], "caution": "The crystal's structure or ground state is in some doubt; see the notes after the results.", "values": {"gap_slope_with_pressure_meV_per_GPa": 29.3, "gap_slope_with_log_volume_eV": -1.39, "least_direct_gap_slope_with_log_volume_eV": -1.35, "log_moment_slope_with_log_volume": -0.08, "hydrostatic_bulk_modulus_GPa": 47.4}, "structure": {"cell": {"a": 4.853, "c": 13.079}, "sites": [["Cu", "3a", 0, 0, 0], ["Ga", "3b", 0, 0, 0.5], ["F", "18f", 0.0009, 0.3669, 0.7501]], "relaxed_in": "r²SCAN", "starting_structure": "a calculated one, made by putting other elements into a structure from the Materials Project or the Crystallography Open Database and relaxing it with the learned potential PET-OMat"}, "ground_state": {"method": "r²SCAN", "program": "dft", "energy_above_hull_meV_per_atom": 21, "band_gap_eV": 2.04, "magnetic_order": "antiferromagnetic"}, "notes_on_the_results": {"notes": ["With 2% less and more volume (steps of 0.02 in ln V), and the shape and atoms relaxed, in the same magnetic order, the pressure changes by +1.01 and −0.89 GPa, which is a bulk modulus of 47.4 GPa. Each 1% of volume changes a by 0.50% and c by 0.00%.", "The r²SCAN gap changes by +27 meV when squeezed and by −29 meV when stretched, so dE/d ln V is −1.39 eV and dE/dP is 29.3 meV per GPa.", "The least direct gap changes by +26 meV when squeezed and by −28 meV when stretched, so its dE/d ln V is −1.35 eV and its dE/dP is 28.5 meV per GPa.", "The integral of the spin density's size, which is 0.26 μB per atom, changes by +0.15% when squeezed and by −0.16% when stretched, so d ln m/d ln V is −0.08.", "The remaining notes are on the crystal's structure and ground state.", "Without a U, the gap in r²SCAN of a compound with moments on an open d shell can be several times too narrow."]}, "run_times": {"this_property": ["r²SCAN relaxation in a fixed cell, 5 runs (16 atoms, 256 k-points, spin-polarised): from 11 s (1 step) to 18 s (4 steps) on 16 vCPUs (AMD EPYC), summing to 72 s.", "r²SCAN single point with band energies, 3 runs (16 atoms, 256 k-points, bands at 32 k-points, spin-polarised): 9 to 10 s each on 16 vCPUs (AMD EPYC), summing to 28 s.", "Together these used 27 vCPU-minutes."]}}